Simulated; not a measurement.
{"formula": "La3P2Se", "space_group": "Immm", "property": "plasma frequency and Fermi velocity", "method": {"name": "r²SCAN+rVV10", "program": "The DFT code and BoltzTraP2 26.3.1", "known_error": "In our tests on 28 metals, its plasma frequencies missed the measured ones by 13% in the median and were mostly too high, most of all in the magnets Fe and FeSn, at 1.7 and 2.6 times the measured."}, "notes": ["BoltzTraP2 interpolated the bands from 560 irreducible k-points. The sums over the Fermi surface are at 300 K, without spin–orbit coupling. The plasma frequency is Drude's, unscreened. All electrons are taken to have one mean free path λ, which isn't calculated. Correlations that make electrons heavier are left out."], "values": {"plasma_frequency_eV": 3.68, "rms_fermi_velocity_1e5_m_per_s": 6.96, "resistivity_times_mean_free_path_1e-16_ohm_m2": 25.6, "lowest_plasma_frequency_eV": 3.45, "highest_plasma_frequency_eV": 3.84, "resistivity_times_mean_free_path_along_best_axis_1e-16_ohm_m2": 23.9, "resistivity_times_mean_free_path_along_worst_axis_1e-16_ohm_m2": 28.8}, "structure": {"cell": {"a": 4.272, "b": 6.054, "c": 12.872}, "sites": [["La", "2a", 0, 0, 0], ["La", "4i", 0, 0, 0.3254], ["P", "4j", 0.5, 0, 0.1651], ["Se", "2d", 0.5, 0, 0.5]], "relaxed_in": "r²SCAN+rVV10", "starting_structure": "a calculated one from the Open Quantum Materials Database"}, "ground_state": {"method": "r²SCAN+rVV10", "program": "dft", "energy_above_hull_meV_per_atom": 0, "magnetic_order": "none"}, "notes_on_the_results": {"notes": ["The plasma frequency is 3.84 eV along b, 3.74 along c and 3.45 along a, with a root mean square of 3.68. On their own k-mesh, these sums have 0.30 states per eV and atom at the Fermi level.", "The resistivity times λ is 23.9 × 10⁻¹⁶ Ω m² along b, 24.5 along c and 28.8 along a, with a harmonic mean of 25.6."]}, "run_times": {"this_property": ["r²SCAN+rVV10 single point with band energies (6 atoms, 243 k-points, bands at 93 k-points): 19 s on 4 vCPUs (AMD EPYC).", "r²SCAN+rVV10 single point with band energies, 4 runs (6 atoms, 243 k-points): from 6 s (bands at 192 k-points) to 12 s (bands at 320 k-points) on 16 vCPUs (AMD EPYC), summing to 40 s.", "BoltzTraP2, band interpolation and Boltzmann transport, 3 runs (6 atoms, 3 bands): from 4 s (93 irreducible k-points) to 8 s (560 irreducible k-points) on 4 vCPUs (AMD EPYC), summing to 16 s.", "Together these used 13 vCPU-minutes."]}}